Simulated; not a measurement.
{"formula": "BiAsTe3", "space_group": "P2_1/m", "property": "Seebeck coefficient against doping and temperature", "of": {"carriers": "electrons"}, "method": {"name": "Boltzmann equation at a constant relaxation time, on r²SCAN's bands with spin–orbit coupling and without rVV10", "program": "The DFT code and BoltzTraP2 26.3.1", "known_error": "In our tests on 18 doped crystals with gaps under 1 eV in r²SCAN, it missed 76 measured coefficients by 24 μV/K in the median, and nine in ten by under 100. Our checks add no k-points between the lines that a note describes, so a value can occasionally be off by several times what they show, above all where many bands cross near an edge, as in a supercell."}, "notes": ["The undoped values hang on the gap, and the coefficient above all on the assumption that electrons and holes have the same relaxation time.", "Each mass is that of one parabolic band with as many electrons and the same conductivity or Seebeck coefficient. Those are of the electrons alone, and count the undoped crystal's own among them.", "The values without an axis are for grains of all orientations side by side. In so low a symmetry the axes are the conductivity's principal ones, which are found anew at each doping and temperature.", "While one sign of carrier conducts, the coefficient depends on how the relaxation time changes with energy, and not on its length. The second set of values has scattering in proportion to the density of states, which in doped crystals missed measurements by more, nearly always falling short, and sometimes had the wrong sign.", "The highest power factor is sought among the dopings of 10¹⁷ to 10²¹ per cm³ that give the coefficient the carriers' own sign, and leave the Fermi level within 0.5 eV of the gap.", "Doping only moves the Fermi level in the static crystal's bands, which is crude at 10²¹ per cm³. Phonon drag and polarons are left out, and whether the crystal can be so doped or so heated isn't calculated.", "The remaining notes are on the crystal's structure and ground state.", "The ground state's two gaps alone don't show whether spin–orbit coupling has inverted the bands.", "Without spin–orbit coupling, the gap in r²SCAN+rVV10 of a compound of Pb, Bi or Po can be far wider than the real one, as it is in PbTe and Bi₂Te₃.", "With spin–orbit coupling a gap in r²SCAN+rVV10 is usually too narrow, unless the bands are inverted, so it needn't be nearer the real one than the gap without."], "caution": "Some of these results are doubtful; see the notes after them.", "structure": {"cell": {"a": 7.166, "b": 4.177, "c": 11.136, "beta": 99.86}, "sites": [["Bi", "2e", 0.1469, 0.25, 0.1446], ["As", "2e", 0.2701, 0.25, 0.4955], ["Te", "2e", 0.5454, 0.25, 0.3511], ["Te", "2e", 0.7371, 0.25, 0.0292], ["Te", "2e", 0.9538, 0.25, 0.6544]], "relaxed_in": "r²SCAN+rVV10", "starting_structure": "a calculated one from the Alexandria database"}, "values": {"net_doping_per_cm3": [1e+18, 1e+19, 1e+20, 1e+21], "seebeck_coefficient_microvolt_per_K": {"300 K": [-489, -325, -138, -28], "600 K": [-88, -200, -192, -48], "900 K": [-63, -84, -173, -66]}, "seebeck_coefficient_with_scattering_by_density_of_states_microvolt_per_K": {"300 K": [-452, -277, -114, 5], "600 K": [-214, -254, -164, -3], "900 K": [-168, -174, -168, -21]}, "seebeck_coefficient_by_axis_microvolt_per_K": {"best conducting": {"300 K": [-494, -320, -137, -22], "600 K": [-145, -249, -190, -38], "900 K": [-121, -141, -189, -55]}, "second": {"300 K": [-504, -351, -149, -34], "600 K": [-55, -185, -203, -56], "900 K": [-48, -71, -176, -74]}, "third": {"300 K": [-453, -298, -116, -31], "600 K": [-30, -115, -172, -54], "900 K": [23, 9, -118, -77]}}, "conductivity_over_relaxation_time_1e18_per_ohm_m_s": {"300 K": [0.065, 0.62, 6.1, 34], "600 K": [0.83, 1.0, 5.3, 33], "900 K": [3.3, 3.4, 5.6, 30]}, "conductivity_over_relaxation_time_by_axis_1e18_per_ohm_m_s": {"best conducting": {"300 K": [0.096, 0.92, 8.8, 46], "600 K": [1.1, 1.4, 7.7, 43], "900 K": [4.0, 4.2, 7.7, 39]}, "second": {"300 K": [0.058, 0.56, 6.3, 43], "600 K": [0.93, 1.1, 5.8, 41], "900 K": [3.9, 4.0, 6.5, 38]}, "third": {"300 K": [0.04, 0.37, 3.1, 13], "600 K": [0.51, 0.59, 2.5, 13], "900 K": [2.0, 2.0, 2.8, 13]}}, "undoped_seebeck_coefficient_microvolt_per_K": {"300 K": -78, "600 K": -71, "900 K": -61}, "undoped_seebeck_coefficient_with_scattering_by_density_of_states_microvolt_per_K": {"300 K": -241, "600 K": -206, "900 K": -167}, "undoped_seebeck_coefficient_by_axis_microvolt_per_K": {"best conducting": {"300 K": -81, "600 K": -125, "900 K": -119}, "second": {"300 K": 27, "600 K": -37, "900 K": -45}, "third": {"300 K": -249, "600 K": -22, "900 K": 25}}, "undoped_conductivity_over_relaxation_time_1e18_per_ohm_m_s": {"300 K": 0.019, "600 K": 0.82, "900 K": 3.3}, "undoped_conductivity_over_relaxation_time_by_axis_1e18_per_ohm_m_s": {"best conducting": {"300 K": 0.026, "600 K": 1.0, "900 K": 4.0}, "second": {"300 K": 0.02, "600 K": 0.93, "900 K": 3.8}, "third": {"300 K": 0.012, "600 K": 0.5, "900 K": 2.0}}, "undoped_carriers_of_each_sign_per_cm3": {"300 K": 1.8e+17, "600 K": 9.3e+18, "900 K": 4.6e+19}, "fermi_level_above_the_conduction_band_bottom_eV": {"300 K": [-0.09, -0.03, 0.05, 0.29], "600 K": [-0.11, -0.09, 0.02, 0.27], "900 K": [-0.1, -0.09, -0.02, 0.26]}, "conductivity_mass_in_electron_masses": {"300 K": [0.46, 0.46, 0.46, 0.83], "600 K": [0.51, 0.51, 0.53, 0.87], "900 K": [0.61, 0.61, 0.63, 0.94]}, "seebeck_mass_in_electron_masses": {"300 K": [1.2, 1.2, 1.2, 0.94], "600 K": [1.1, 1.1, 1.0, 0.8], "900 K": [0.95, 0.95, 0.93, 0.76]}, "highest_power_factor_over_relaxation_time_1e10_W_per_m_K2_s": {"300 K": 12, "600 K": 20, "900 K": 24}, "doping_at_that_power_factor_per_cm3": {"300 K": 7e+19, "600 K": 1e+20, "900 K": 3e+20}, "seebeck_coefficient_at_that_power_factor_microvolt_per_K": {"300 K": -162, "600 K": -169, "900 K": -143}, "gap_of_these_bands_eV": 0.28}, "ground_state": {"method": "r²SCAN+rVV10", "program": "dft", "energy_above_hull_meV_per_atom": 56, "magnetic_order": "none"}, "notes_on_the_results": {"notes": ["The undoped crystal's own electrons and holes change the coefficient by 10 μV/K or more up to 10¹⁸ per cm³ at 300 K, up to 10¹⁹ at 600 K and up to 10²⁰ at 900 K, and the second set's often at heavier doping and lower temperature too. Those values hang on the gap, and on giving electrons and holes the same relaxation time. r²SCAN usually makes a gap too narrow. HSE06 gives these bands a gap of 0.40 eV.", "The bands have a gap of 0.28 eV, against a gap of 0.68 eV without spin–orbit coupling.", "Within 0.3 eV of their bottom, the conduction bands have minima at a point near k = (0.3, 0, 0.33) (2 valleys) and at Γ (one valley, 0.27 eV higher). Here k is in the reciprocal axes of the conventional cell. Valleys with a barrier of under 15 meV between them count as one. Where two bands cross, the interpolation can make the crossing look like a valley.", "The sums count the calculated bands' states within 1.2 eV of the band edges, with BoltzTraP2's limit on the Fermi function's argument (fd._FD_XMAX) set to 60. For the second set, our script finds the mean squared velocity at each energy in bins of 0.005 meV, on up to eight randomly shifted k-meshes.", "BoltzTraP2 interpolated the bands from 1,320 k-points that symmetry leaves distinct, and misses further points near the edges by about 1 meV. The crystal's lattice planes lie up to 11.0 Å apart, so each k-point near a band edge was put on a line of 12 across the zone, at right angles to those planes. As a check, the sums were repeated with lines of half as many, and with a Fourier series that is smoother from one line to the next, and on a coarser mesh of the interpolated bands, each time with other random shifts. That changes the given tables of Seebeck coefficients and conductivities by 2% or less, with a coefficient's size taken as at least 86 μV/K and at most 500."]}, "run_times": {"this_property": ["r²SCAN single point, 2 runs (10 atoms): 8 s (30 k-points) and 18 s (126 k-points) on 4 vCPUs (AMD EPYC).", "r²SCAN single point with band energies, 3 runs (10 atoms, 72 k-points): from 9 s (bands at 51 k-points) to 24 s (bands at 149 k-points) on 16 vCPUs (AMD EPYC), summing to 44 s.", "r²SCAN+SOC single point with band energies, 5 runs (10 atoms, 60 k-points): from 22 s (bands at 40 k-points) to 95 s (bands at 205 k-points) on 16 vCPUs (AMD EPYC), summing to 4.2 min.", "r²SCAN+SOC single point with band energies, 4 runs (10 atoms, 60 k-points): from 1.9 min (bands at 204 k-points) to 5.3 min (bands at 205 k-points) on 16 vCPUs (Intel Xeon), summing to 13 min.", "BoltzTraP2, band interpolation and Boltzmann transport, 4 runs (10 atoms, 10 bands): from 30 s to 80 s (both of those: 1,320 irreducible k-points) on 4 vCPUs, summing to 3.9 min.", "BoltzTraP2, band interpolation and search for valleys (10 atoms, 10 bands, 507 irreducible k-points): 13 s on 4 vCPUs (AMD EPYC).", "Together these used 5.2 vCPU-hours."]}}